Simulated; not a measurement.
{"series": "Exchange of hydroxide, oxide or water for L, with a charge of 0, to give Ti(IV) with 1 × L, at a net charge of 0", "what_changes": "the ligand L", "about": "These values are gathered from the members' own records, and the series may have further members that aren't given here. A pair of members is compared in the methods that have both. The methods disagree on it if two put it in opposite orders, each by more than any stated margin, and it's otherwise too close to tell if one is within that margin. Signs are counted likewise. A percentage is null where the mean size is within the margin. Agreement between methods doesn't show that they're right.", "quantities": [{"quantity": "log₁₀ K of exchange, with 12 outer waters", "methods_and_checks": ["Single points in def2-TZVPD and SMD water, with any CCSD(T) in a local approximation (DLPNO) and near its basis limit, on B3LYP-D4's structures and vibrations of the lowest forms that a learned potential proposed, at 25 °C. Any CCSD(T) has ωB97M-V's outer waters. All methods share their arrangements, which scatter by about 6 kJ/mol a solute, so small differences between members may be chance. We found too few measured constants of this sort to check it. As a rough guide, this is the check of our binding constants. Against 553 binding constants that were measured, or follow from measured constants, ωB97M-V's values with 12 outer waters were 2.5 powers of ten off on average (50% of their mean size), with a mean error of +1.8.", {"for": ["L-alaninate, as C₃H₇NO₂", "L-aspartate, as C₄H₇NO₄", "L-glutamate, as C₅H₉NO₄", "L-lactate, as C₃H₆O₃", "L-malate, as C₄H₆O₅", "L-prolinate, as C₅H₉NO₂", "L-serinate, as C₃H₇NO₃", "acetate, as C₂H₄O₂", "acetohydroxamate, as C₂H₅NO₂", "acetylacetonate, as C₅H₈O₂", "ammonia, as NH₃", "catecholate, as C₆H₆O₂", "ethylene glycol, as C₂H₆O₂", "fluoride, as HF", "glycinate, as C₂H₅NO₂", "glycolate, as C₂H₄O₃", "hydroxylamine, as NH₂OH", "iminodiacetate, as C₄H₇NO₄", "maleate, as C₄H₄O₄", "malonate, as C₃H₄O₄", "maltolate, as C₆H₆O₃", "nitrite, as HNO₂", "oxalate, as C₂H₂O₄", "phenolate, as C₆H₆O", "phosphate, as H₃PO₄", "picolinate, as C₆H₅NO₂", "silicate, as H₄SiO₄", "succinate, as C₄H₆O₄", "triethanolamine, as C₆H₁₅NO₃", "urea, as CH₄N₂O", "β-alaninate, as C₃H₇NO₂"], "about": "The local approximation can err more for a metal's oxo ions than for other species. On seven such reactions it was within 0.04 eV of canonical CCSD(T) for four, and off by 1.0, 2.2 and 2.3 powers of ten for the rest, the last being for HMnO₄'s pKa with no outer waters, which it puts at −2.0 against the canonical −4.3 (about 50% off)."}], "members": [{"member": "1-hydroxyethane-1,1-diphosphonate, as C₂H₈O₇P₂", "note": "[Ti(OH)₄(H₂O)₂] + C₂H₈O₇P₂ ⇌ [TiO(C₂H₆O₇P₂)(H₂O)₃] + 2 H₂O.", "ωB97M-V": 14.0, "PBE0-D3(BJ)": 13.2, "r²SCAN-D4": 10.1}, {"member": "8-hydroxyquinolinate, as C₉H₇NO", "note": "[Ti(OH)₄(H₂O)₂] + C₉H₇NO ⇌ [Ti(C₉H₆NO)(OH)₃(H₂O)] + 2 H₂O.", "ωB97M-V": 13.0, "PBE0-D3(BJ)": 13.5, "r²SCAN-D4": 12.4}, {"member": "L-alaninate, as C₃H₇NO₂", "note": "[Ti(OH)₄(H₂O)₂] + C₃H₇NO₂ ⇌ [Ti(C₃H₆NO₂)(OH)₃(H₂O)] + 2 H₂O.", "ωB97M-V": 5.6, "PBE0-D3(BJ)": 6.5, "r²SCAN-D4": 4.4, "CCSD(T)": 6.5}, {"member": "L-aspartate, as C₄H₇NO₄", "note": "[Ti(OH)₄(H₂O)₂] + C₄H₇NO₄ ⇌ [Ti(C₄H₆NO₄)(OH)₃(H₂O)] + 2 H₂O.", "ωB97M-V": 7.0, "PBE0-D3(BJ)": 7.1, "CCSD(T)": 7.6}, {"member": "L-glutamate, as C₅H₉NO₄", "note": "[Ti(OH)₄(H₂O)₂] + C₅H₉NO₄ ⇌ [Ti(C₅H₇NO₄)(OH)₂(H₂O)] + 3 H₂O.", "ωB97M-V": 3.7, "PBE0-D3(BJ)": 5.7, "r²SCAN-D4": 2.7, "CCSD(T)": 5.6}, {"member": "L-histidinate, as C₆H₉N₃O₂", "note": "[Ti(OH)₄(H₂O)₂] + C₆H₉N₃O₂ ⇌ [Ti(C₆H₈N₃O₂)(OH)₃] + 3 H₂O.", "ωB97M-V": 8.0, "PBE0-D3(BJ)": 9.6, "r²SCAN-D4": 6.8}, {"member": "L-lactate, as C₃H₆O₃", "note": "[Ti(OH)₄(H₂O)₂] + C₃H₆O₃ ⇌ [Ti(C₃H₄O₃)(OH)₂(H₂O)₂] + 2 H₂O.", "PBE0-D3(BJ)": 14.7, "r²SCAN-D4": 14.0, "CCSD(T)": 16.0}, {"member": "L-malate, as C₄H₆O₅", "note": "[Ti(OH)₄(H₂O)₂] + C₄H₆O₅ ⇌ [Ti(C₄H₃O₅)(OH)(H₂O)₂] + 3 H₂O.", "ωB97M-V": 9.4, "PBE0-D3(BJ)": 12.0, "r²SCAN-D4": 9.4, "CCSD(T)": 13.0}, {"member": "L-prolinate, as C₅H₉NO₂", "note": "[Ti(OH)₄(H₂O)₂] + C₅H₉NO₂ ⇌ [Ti(C₅H₈NO₂)(OH)₃(H₂O)] + 2 H₂O.", "ωB97M-V": 7.0, "PBE0-D3(BJ)": 7.3, "r²SCAN-D4": 5.3, "CCSD(T)": 7.9}, {"member": "L-serinate, as C₃H₇NO₃", "note": "[Ti(OH)₄(H₂O)₂] + C₃H₇NO₃ ⇌ [Ti(C₃H₆NO₃)(OH)₃(H₂O)] + 2 H₂O.", "ωB97M-V": 7.8, "PBE0-D3(BJ)": 8.3, "r²SCAN-D4": 6.4, "CCSD(T)": 8.6}, {"member": "L-tartrate, as C₄H₆O₆", "note": "[Ti(OH)₄(H₂O)₂] + C₄H₆O₆ ⇌ [Ti(C₄H₄O₆)(OH)₂(H₂O)₂] + 2 H₂O.", "ωB97M-V": 11.0, "PBE0-D3(BJ)": 11.8, "r²SCAN-D4": 10.4}, {"member": "acetate, as C₂H₄O₂", "note": "[Ti(OH)₄(H₂O)₂] + C₂H₄O₂ ⇌ [Ti(C₂H₃O₂)(OH)₃(H₂O)] + 2 H₂O.", "ωB97M-V": 6.0, "PBE0-D3(BJ)": 6.3, "r²SCAN-D4": 5.0, "CCSD(T)": 6.8}, {"member": "acetohydroxamate, as C₂H₅NO₂", "note": "[Ti(OH)₄(H₂O)₂] + C₂H₅NO₂ ⇌ [Ti(C₂H₄NO₂)(OH)₃(H₂O)] + 2 H₂O.", "ωB97M-V": 11.5, "PBE0-D3(BJ)": 12.2, "r²SCAN-D4": 11.6, "CCSD(T)": 13.0}, {"member": "acetylacetonate, as C₅H₈O₂", "note": "[Ti(OH)₄(H₂O)₂] + C₅H₈O₂ ⇌ [Ti(C₅H₇O₂)(OH)₃(H₂O)] + 2 H₂O.", "ωB97M-V": 7.8, "PBE0-D3(BJ)": 10.2, "r²SCAN-D4": 10.4, "CCSD(T)": 7.6}, {"member": "ammonia, as NH₃", "note": "[Ti(OH)₄(H₂O)₂] + NH₃ ⇌ [Ti(NH₃)(OH)₄(H₂O)] + H₂O. Its record lists a doubt.", "ωB97M-V": 4.8, "PBE0-D3(BJ)": 4.6, "r²SCAN-D4": 3.6, "CCSD(T)": 5.1}, {"member": "benzoate, as C₇H₆O₂", "note": "[Ti(OH)₄(H₂O)₂] + C₇H₆O₂ ⇌ [Ti(C₇H₅O₂)(OH)₃(H₂O)₂] + H₂O.", "ωB97M-V": 7.6, "PBE0-D3(BJ)": 7.2, "r²SCAN-D4": 6.9}, {"member": "bicinate, as C₆H₁₃NO₄", "note": "[Ti(OH)₄(H₂O)₂] + C₆H₁₃NO₄ ⇌ [Ti(C₆H₁₁NO₄)(OH)₂] + 4 H₂O.", "ωB97M-V": 11.9, "PBE0-D3(BJ)": 14.6, "r²SCAN-D4": 11.9}, {"member": "catecholate, as C₆H₆O₂", "note": "[Ti(OH)₄(H₂O)₂] + C₆H₆O₂ ⇌ [Ti(C₆H₄O₂)(OH)₂(H₂O)₂] + 2 H₂O.", "ωB97M-V": 6.3, "PBE0-D3(BJ)": 8.6, "r²SCAN-D4": 7.6, "CCSD(T)": 8.9}, {"member": "citrate, as C₆H₈O₇", "note": "[Ti(OH)₄(H₂O)₂] + C₆H₈O₇ ⇌ [Ti(C₆H₅O₇)(OH)(H₂O)₂] + 3 H₂O.", "ωB97M-V": 13.2, "r²SCAN-D4": 12.5}, {"member": "dipicolinate, as C₇H₅NO₄", "note": "[Ti(OH)₄(H₂O)₂] + C₇H₅NO₄ ⇌ [TiO(C₇H₃NO₄)(H₂O)₃] + 2 H₂O.", "ωB97M-V": 16.7, "r²SCAN-D4": 15.4}, {"member": "ethylene glycol, as C₂H₆O₂", "note": "[Ti(OH)₄(H₂O)₂] + C₂H₆O₂ ⇌ [Ti(C₂H₅O₂)(OH)₃] + 3 H₂O.", "ωB97M-V": 2.8, "PBE0-D3(BJ)": 5.1, "r²SCAN-D4": 3.5, "CCSD(T)": 3.9}, {"member": "ethylenediaminetetraacetate, as C₁₀H₁₆N₂O₈", "note": "[Ti(OH)₄(H₂O)₂] + C₁₀H₁₆N₂O₈ ⇌ [Ti(C₁₀H₁₂N₂O₈)(H₂O)] + 5 H₂O.", "ωB97M-V": 19.6, "PBE0-D3(BJ)": 22.6, "r²SCAN-D4": 18.7}, {"member": "fluoride, as HF", "note": "[Ti(OH)₄(H₂O)₂] + HF ⇌ [TiF(OH)₃(H₂O)₂] + H₂O.", "ωB97M-V": 7.6, "PBE0-D3(BJ)": 7.0, "r²SCAN-D4": 6.6, "CCSD(T)": 7.3}, {"member": "formate, as CH₂O₂", "note": "[Ti(OH)₄(H₂O)₂] + CH₂O₂ ⇌ [Ti(CHO₂)(OH)₃(H₂O)₂] + H₂O.", "ωB97M-V": 7.2, "PBE0-D3(BJ)": 6.9, "r²SCAN-D4": 7.0}, {"member": "glycinate, as C₂H₅NO₂", "note": "[Ti(OH)₄(H₂O)₂] + C₂H₅NO₂ ⇌ [Ti(C₂H₄NO₂)(OH)₃(H₂O)] + 2 H₂O.", "ωB97M-V": 7.4, "PBE0-D3(BJ)": 7.6, "r²SCAN-D4": 5.7, "CCSD(T)": 8.2}, {"member": "glycolate, as C₂H₄O₃", "note": "[Ti(OH)₄(H₂O)₂] + C₂H₄O₃ ⇌ [Ti(C₂H₃O₃)(OH)₃(H₂O)] + 2 H₂O.", "ωB97M-V": 11.8, "PBE0-D3(BJ)": 12.1, "r²SCAN-D4": 11.2, "CCSD(T)": 12.7}, {"member": "hexafluoroacetylacetonate, as C₅H₂F₆O₂", "note": "[Ti(OH)₄(H₂O)₂] + C₅H₂F₆O₂ ⇌ [Ti(C₅HF₆O₂)(OH)₃(H₂O)] + 2 H₂O.", "r²SCAN-D4": 14.5}, {"member": "hydroxylamine, as NH₂OH", "note": "[Ti(OH)₄(H₂O)₂] + NH₂OH ⇌ [Ti(NH₂O)(OH)₃(H₂O)] + 2 H₂O.", "ωB97M-V": 5.9, "PBE0-D3(BJ)": 7.5, "r²SCAN-D4": 6.1, "CCSD(T)": 6.5}, {"member": "iminodiacetate, as C₄H₇NO₄", "note": "[Ti(OH)₄(H₂O)₂] + C₄H₇NO₄ ⇌ [Ti(C₄H₅NO₄)(OH)₂(H₂O)] + 3 H₂O.", "ωB97M-V": 13.3, "PBE0-D3(BJ)": 15.0, "r²SCAN-D4": 12.2, "CCSD(T)": 15.2}, {"member": "maleate, as C₄H₄O₄", "note": "[Ti(OH)₄(H₂O)₂] + C₄H₄O₄ ⇌ [TiO(C₄H₂O₄)(H₂O)₃] + 2 H₂O.", "ωB97M-V": 6.5, "PBE0-D3(BJ)": 6.8, "r²SCAN-D4": 3.9}, {"member": "malonate, as C₃H₄O₄", "note": "[Ti(OH)₄(H₂O)₂] + C₃H₄O₄ ⇌ [TiO(C₃H₂O₄)(H₂O)₃] + 2 H₂O.", "ωB97M-V": 11.0, "PBE0-D3(BJ)": 11.6, "r²SCAN-D4": 9.4}, {"member": "maltolate, as C₆H₆O₃", "note": "[Ti(OH)₄(H₂O)₂] + C₆H₆O₃ ⇌ [Ti(C₆H₅O₃)(OH)₃(H₂O)] + 2 H₂O.", "ωB97M-V": 11.5, "PBE0-D3(BJ)": 12.6, "r²SCAN-D4": 12.6, "CCSD(T)": 12.5}, {"member": "nitrilotriacetate, as C₆H₉NO₆", "note": "[Ti(OH)₄(H₂O)₂] + C₆H₉NO₆ ⇌ [Ti(C₆H₆NO₆)(OH)(H₂O)] + 4 H₂O. Its record lists a doubt.", "ωB97M-V": 15.0, "PBE0-D3(BJ)": 17.7, "r²SCAN-D4": 12.9}, {"member": "nitrite, as HNO₂", "note": "[Ti(OH)₄(H₂O)₂] + HNO₂ ⇌ [Ti(NO₂)(OH)₃(H₂O)] + 2 H₂O.", "ωB97M-V": 5.4, "PBE0-D3(BJ)": 6.4, "r²SCAN-D4": 5.5, "CCSD(T)": 6.1}, {"member": "oxalate, as C₂H₂O₄", "note": "[Ti(OH)₄(H₂O)₂] + C₂H₂O₄ ⇌ [Ti(C₂O₄)(OH)₂(H₂O)₂] + 2 H₂O.", "ωB97M-V": 12.3, "PBE0-D3(BJ)": 13.7, "r²SCAN-D4": 11.4}, {"member": "phenolate, as C₆H₆O", "note": "[Ti(OH)₄(H₂O)₂] + C₆H₆O ⇌ [Ti(C₆H₅O)(OH)₃(H₂O)] + 2 H₂O.", "ωB97M-V": 3.4, "PBE0-D3(BJ)": 4.4, "r²SCAN-D4": 3.3, "CCSD(T)": 4.4}, {"member": "phosphate, as H₃PO₄", "note": "[Ti(OH)₄(H₂O)₂] + H₃PO₄ ⇌ [TiO(HPO₄)(H₂O)₄] + H₂O.", "ωB97M-V": 7.6, "PBE0-D3(BJ)": 6.7, "r²SCAN-D4": 4.5}, {"member": "phthalate, as C₈H₆O₄", "note": "[Ti(OH)₄(H₂O)₂] + C₈H₆O₄ ⇌ [Ti(C₈H₅O₄)(OH)₃(H₂O)₂] + H₂O.", "PBE0-D3(BJ)": 8.1, "r²SCAN-D4": 7.6}, {"member": "picolinate, as C₆H₅NO₂", "note": "[Ti(OH)₄(H₂O)₂] + C₆H₅NO₂ ⇌ [Ti(C₆H₄NO₂)(OH)₃(H₂O)] + 2 H₂O.", "ωB97M-V": 10.6, "PBE0-D3(BJ)": 11.0, "r²SCAN-D4": 9.0, "CCSD(T)": 12.0}, {"member": "salicylate, as C₇H₆O₃", "note": "[Ti(OH)₄(H₂O)₂] + C₇H₆O₃ ⇌ [Ti(C₇H₄O₃)(OH)₂(H₂O)₂] + 2 H₂O.", "ωB97M-V": 9.8, "PBE0-D3(BJ)": 10.2, "r²SCAN-D4": 9.0}, {"member": "silicate, as H₄SiO₄", "note": "[Ti(OH)₄(H₂O)₂] + H₄SiO₄ ⇌ [Ti(H₃SiO₄)(OH)₃(H₂O)₂] + H₂O.", "ωB97M-V": 2.9, "PBE0-D3(BJ)": 2.6, "r²SCAN-D4": 2.1, "CCSD(T)": 3.3}, {"member": "succinate, as C₄H₆O₄", "note": "[Ti(OH)₄(H₂O)₂] + C₄H₆O₄ ⇌ [Ti(C₄H₅O₄)(OH)₃(H₂O)] + 2 H₂O.", "ωB97M-V": 6.2, "PBE0-D3(BJ)": 6.5, "r²SCAN-D4": 5.4, "CCSD(T)": 6.8}, {"member": "triethanolamine, as C₆H₁₅NO₃", "note": "[Ti(OH)₄(H₂O)₂] + C₆H₁₅NO₃ ⇌ [Ti(C₆H₁₃NO₃)(OH)₂] + 4 H₂O.", "ωB97M-V": 11.4, "PBE0-D3(BJ)": 13.7, "r²SCAN-D4": 11.8, "CCSD(T)": 14.5}, {"member": "urea, as CH₄N₂O", "note": "[Ti(OH)₄(H₂O)₂] + CH₄N₂O ⇌ [TiO(CH₄N₂O)(OH)₂(H₂O)₂] + H₂O.", "ωB97M-V": 3.5, "PBE0-D3(BJ)": 3.0, "r²SCAN-D4": 2.3}, {"member": "β-alaninate, as C₃H₇NO₂", "note": "[Ti(OH)₄(H₂O)₂] + C₃H₇NO₂ ⇌ [Ti(C₃H₆NO₂)(OH)₃(H₂O)] + 2 H₂O.", "ωB97M-V": 4.5, "PBE0-D3(BJ)": 5.0, "r²SCAN-D4": 2.9, "CCSD(T)": 5.9}]}, {"quantity": "log₁₀ K of exchange, with no outer waters", "methods_and_checks": ["Single points in def2-TZVPD and SMD water, with any CCSD(T) in a local approximation (DLPNO) and near its basis limit, on B3LYP-D4's structures and vibrations of the lowest forms that a learned potential proposed, at 25 °C. Each species' form was chosen by ωB97M-V, allowing for outer waters, and so needn't be its lowest without them, or in another method. We found too few measured constants of this sort to check it. As a rough guide, this is the check of our binding constants. Against 553 binding constants that were measured, or follow from measured constants, ωB97M-V's values with no outer waters were 9.3 powers of ten off on average (185% of their mean size), with a mean error of +9.3.", {"for": ["L-alaninate, as C₃H₇NO₂", "L-aspartate, as C₄H₇NO₄", "L-glutamate, as C₅H₉NO₄", "L-lactate, as C₃H₆O₃", "L-malate, as C₄H₆O₅", "L-prolinate, as C₅H₉NO₂", "L-serinate, as C₃H₇NO₃", "acetate, as C₂H₄O₂", "acetohydroxamate, as C₂H₅NO₂", "acetylacetonate, as C₅H₈O₂", "ammonia, as NH₃", "catecholate, as C₆H₆O₂", "ethylene glycol, as C₂H₆O₂", "fluoride, as HF", "glycinate, as C₂H₅NO₂", "glycolate, as C₂H₄O₃", "hydroxylamine, as NH₂OH", "iminodiacetate, as C₄H₇NO₄", "maleate, as C₄H₄O₄", "malonate, as C₃H₄O₄", "maltolate, as C₆H₆O₃", "nitrite, as HNO₂", "oxalate, as C₂H₂O₄", "phenolate, as C₆H₆O", "phosphate, as H₃PO₄", "picolinate, as C₆H₅NO₂", "silicate, as H₄SiO₄", "succinate, as C₄H₆O₄", "triethanolamine, as C₆H₁₅NO₃", "urea, as CH₄N₂O", "β-alaninate, as C₃H₇NO₂"], "about": "The local approximation can err more for a metal's oxo ions than for other species. On seven such reactions it was within 0.04 eV of canonical CCSD(T) for four, and off by 1.0, 2.2 and 2.3 powers of ten for the rest, the last being for HMnO₄'s pKa with no outer waters, which it puts at −2.0 against the canonical −4.3 (about 50% off)."}], "members": [{"member": "1-hydroxyethane-1,1-diphosphonate, as C₂H₈O₇P₂", "note": "[Ti(OH)₄(H₂O)₂] + C₂H₈O₇P₂ ⇌ [TiO(C₂H₆O₇P₂)(H₂O)₃] + 2 H₂O.", "ωB97M-V": 18.3, "PBE0-D3(BJ)": 17.8, "r²SCAN-D4": 15.3, "LC-ωPBE-D3(BJ)": 21.0}, {"member": "8-hydroxyquinolinate, as C₉H₇NO", "note": "[Ti(OH)₄(H₂O)₂] + C₉H₇NO ⇌ [Ti(C₉H₆NO)(OH)₃(H₂O)] + 2 H₂O.", "ωB97M-V": 9.0, "PBE0-D3(BJ)": 9.9, "r²SCAN-D4": 9.2, "LC-ωPBE-D3(BJ)": 10.3}, {"member": "L-alaninate, as C₃H₇NO₂", "note": "[Ti(OH)₄(H₂O)₂] + C₃H₇NO₂ ⇌ [Ti(C₃H₆NO₂)(OH)₃(H₂O)] + 2 H₂O.", "ωB97M-V": 8.7, "PBE0-D3(BJ)": 9.0, "r²SCAN-D4": 7.4, "LC-ωPBE-D3(BJ)": 9.7, "CCSD(T)": 9.5}, {"member": "L-aspartate, as C₄H₇NO₄", "note": "[Ti(OH)₄(H₂O)₂] + C₄H₇NO₄ ⇌ [Ti(C₄H₆NO₄)(OH)₃(H₂O)] + 2 H₂O.", "ωB97M-V": 7.3, "PBE0-D3(BJ)": 6.5, "r²SCAN-D4": 5.0, "LC-ωPBE-D3(BJ)": 7.6, "CCSD(T)": 7.9}, {"member": "L-glutamate, as C₅H₉NO₄", "note": "[Ti(OH)₄(H₂O)₂] + C₅H₉NO₄ ⇌ [Ti(C₅H₇NO₄)(OH)₂(H₂O)] + 3 H₂O.", "ωB97M-V": 8.8, "PBE0-D3(BJ)": 9.0, "r²SCAN-D4": 7.7, "LC-ωPBE-D3(BJ)": 10.2, "CCSD(T)": 10.8}, {"member": "L-histidinate, as C₆H₉N₃O₂", "note": "[Ti(OH)₄(H₂O)₂] + C₆H₉N₃O₂ ⇌ [Ti(C₆H₈N₃O₂)(OH)₃] + 3 H₂O.", "ωB97M-V": 13.3, "PBE0-D3(BJ)": 13.6, "r²SCAN-D4": 11.2, "LC-ωPBE-D3(BJ)": 15.6}, {"member": "L-lactate, as C₃H₆O₃", "note": "[Ti(OH)₄(H₂O)₂] + C₃H₆O₃ ⇌ [Ti(C₃H₄O₃)(OH)₂(H₂O)₂] + 2 H₂O.", "ωB97M-V": 8.9, "PBE0-D3(BJ)": 9.5, "r²SCAN-D4": 9.2, "LC-ωPBE-D3(BJ)": 9.8, "CCSD(T)": 10.6}, {"member": "L-malate, as C₄H₆O₅", "note": "[Ti(OH)₄(H₂O)₂] + C₄H₆O₅ ⇌ [Ti(C₄H₃O₅)(OH)(H₂O)₂] + 3 H₂O.", "ωB97M-V": 10.5, "PBE0-D3(BJ)": 11.8, "r²SCAN-D4": 11.0, "LC-ωPBE-D3(BJ)": 12.5, "CCSD(T)": 14.1}, {"member": "L-prolinate, as C₅H₉NO₂", "note": "[Ti(OH)₄(H₂O)₂] + C₅H₉NO₂ ⇌ [Ti(C₅H₈NO₂)(OH)₃(H₂O)] + 2 H₂O.", "ωB97M-V": 7.2, "PBE0-D3(BJ)": 7.3, "r²SCAN-D4": 5.9, "LC-ωPBE-D3(BJ)": 8.2, "CCSD(T)": 8.1}, {"member": "L-serinate, as C₃H₇NO₃", "note": "[Ti(OH)₄(H₂O)₂] + C₃H₇NO₃ ⇌ [Ti(C₃H₆NO₃)(OH)₃(H₂O)] + 2 H₂O.", "ωB97M-V": 8.5, "PBE0-D3(BJ)": 8.9, "r²SCAN-D4": 7.5, "LC-ωPBE-D3(BJ)": 9.5, "CCSD(T)": 9.3}, {"member": "L-tartrate, as C₄H₆O₆", "note": "[Ti(OH)₄(H₂O)₂] + C₄H₆O₆ ⇌ [Ti(C₄H₄O₆)(OH)₂(H₂O)₂] + 2 H₂O.", "ωB97M-V": 10.6, "PBE0-D3(BJ)": 11.3, "r²SCAN-D4": 10.9, "LC-ωPBE-D3(BJ)": 11.7}, {"member": "acetate, as C₂H₄O₂", "note": "[Ti(OH)₄(H₂O)₂] + C₂H₄O₂ ⇌ [Ti(C₂H₃O₂)(OH)₃(H₂O)] + 2 H₂O.", "ωB97M-V": 6.1, "PBE0-D3(BJ)": 6.3, "r²SCAN-D4": 6.0, "LC-ωPBE-D3(BJ)": 6.9, "CCSD(T)": 6.9}, {"member": "acetohydroxamate, as C₂H₅NO₂", "note": "[Ti(OH)₄(H₂O)₂] + C₂H₅NO₂ ⇌ [Ti(C₂H₄NO₂)(OH)₃(H₂O)] + 2 H₂O.", "ωB97M-V": 11.1, "PBE0-D3(BJ)": 11.6, "r²SCAN-D4": 11.5, "LC-ωPBE-D3(BJ)": 11.8, "CCSD(T)": 12.5}, {"member": "acetylacetonate, as C₅H₈O₂", "note": "[Ti(OH)₄(H₂O)₂] + C₅H₈O₂ ⇌ [Ti(C₅H₇O₂)(OH)₃(H₂O)] + 2 H₂O.", "ωB97M-V": 8.3, "PBE0-D3(BJ)": 10.5, "r²SCAN-D4": 10.9, "LC-ωPBE-D3(BJ)": 7.8, "CCSD(T)": 8.1}, {"member": "ammonia, as NH₃", "note": "[Ti(OH)₄(H₂O)₂] + NH₃ ⇌ [Ti(NH₃)(OH)₄(H₂O)] + H₂O. Its record lists a doubt.", "ωB97M-V": 3.0, "PBE0-D3(BJ)": 3.7, "r²SCAN-D4": 3.1, "LC-ωPBE-D3(BJ)": 3.8, "CCSD(T)": 3.3}, {"member": "benzoate, as C₇H₆O₂", "note": "[Ti(OH)₄(H₂O)₂] + C₇H₆O₂ ⇌ [Ti(C₇H₅O₂)(OH)₃(H₂O)₂] + H₂O.", "ωB97M-V": 5.1, "r²SCAN-D4": 5.6}, {"member": "bicinate, as C₆H₁₃NO₄", "note": "[Ti(OH)₄(H₂O)₂] + C₆H₁₃NO₄ ⇌ [Ti(C₆H₁₁NO₄)(OH)₂] + 4 H₂O.", "ωB97M-V": 13.7, "r²SCAN-D4": 12.4, "LC-ωPBE-D3(BJ)": 16.0}, {"member": "catecholate, as C₆H₆O₂", "note": "[Ti(OH)₄(H₂O)₂] + C₆H₆O₂ ⇌ [Ti(C₆H₄O₂)(OH)₂(H₂O)₂] + 2 H₂O.", "ωB97M-V": 6.4, "PBE0-D3(BJ)": 7.4, "r²SCAN-D4": 7.7, "LC-ωPBE-D3(BJ)": 7.0, "CCSD(T)": 9.0}, {"member": "citrate, as C₆H₈O₇", "note": "[Ti(OH)₄(H₂O)₂] + C₆H₈O₇ ⇌ [Ti(C₆H₅O₇)(OH)(H₂O)₂] + 3 H₂O.", "ωB97M-V": 13.1, "PBE0-D3(BJ)": 14.2, "r²SCAN-D4": 13.4, "LC-ωPBE-D3(BJ)": 15.0}, {"member": "dipicolinate, as C₇H₅NO₄", "note": "[Ti(OH)₄(H₂O)₂] + C₇H₅NO₄ ⇌ [TiO(C₇H₃NO₄)(H₂O)₃] + 2 H₂O.", "ωB97M-V": 15.4, "r²SCAN-D4": 14.1, "LC-ωPBE-D3(BJ)": 17.5}, {"member": "ethylene glycol, as C₂H₆O₂", "note": "[Ti(OH)₄(H₂O)₂] + C₂H₆O₂ ⇌ [Ti(C₂H₅O₂)(OH)₃] + 3 H₂O.", "ωB97M-V": 5.0, "PBE0-D3(BJ)": 6.0, "r²SCAN-D4": 4.7, "LC-ωPBE-D3(BJ)": 6.5, "CCSD(T)": 6.1}, {"member": "ethylenediaminetetraacetate, as C₁₀H₁₆N₂O₈", "note": "[Ti(OH)₄(H₂O)₂] + C₁₀H₁₆N₂O₈ ⇌ [Ti(C₁₀H₁₂N₂O₈)(H₂O)] + 5 H₂O.", "ωB97M-V": 27.6, "PBE0-D3(BJ)": 29.1, "r²SCAN-D4": 26.3, "LC-ωPBE-D3(BJ)": 30.3}, {"member": "fluoride, as HF", "note": "[Ti(OH)₄(H₂O)₂] + HF ⇌ [TiF(OH)₃(H₂O)₂] + H₂O.", "ωB97M-V": 11.6, "PBE0-D3(BJ)": 11.3, "r²SCAN-D4": 11.8, "LC-ωPBE-D3(BJ)": 12.0, "CCSD(T)": 11.3}, {"member": "formate, as CH₂O₂", "note": "[Ti(OH)₄(H₂O)₂] + CH₂O₂ ⇌ [Ti(CHO₂)(OH)₃(H₂O)₂] + H₂O.", "ωB97M-V": 5.1, "PBE0-D3(BJ)": 5.7, "r²SCAN-D4": 5.7, "LC-ωPBE-D3(BJ)": 5.5}, {"member": "glycinate, as C₂H₅NO₂", "note": "[Ti(OH)₄(H₂O)₂] + C₂H₅NO₂ ⇌ [Ti(C₂H₄NO₂)(OH)₃(H₂O)] + 2 H₂O.", "ωB97M-V": 8.9, "PBE0-D3(BJ)": 9.2, "r²SCAN-D4": 7.6, "LC-ωPBE-D3(BJ)": 9.8, "CCSD(T)": 9.7}, {"member": "glycolate, as C₂H₄O₃", "note": "[Ti(OH)₄(H₂O)₂] + C₂H₄O₃ ⇌ [Ti(C₂H₃O₃)(OH)₃(H₂O)] + 2 H₂O.", "ωB97M-V": 7.9, "PBE0-D3(BJ)": 8.1, "r²SCAN-D4": 7.5, "LC-ωPBE-D3(BJ)": 8.8, "CCSD(T)": 8.8}, {"member": "hexafluoroacetylacetonate, as C₅H₂F₆O₂", "note": "[Ti(OH)₄(H₂O)₂] + C₅H₂F₆O₂ ⇌ [Ti(C₅HF₆O₂)(OH)₃(H₂O)] + 2 H₂O.", "ωB97M-V": 11.2, "PBE0-D3(BJ)": 11.3, "r²SCAN-D4": 11.1, "LC-ωPBE-D3(BJ)": 11.6}, {"member": "hydroxylamine, as NH₂OH", "note": "[Ti(OH)₄(H₂O)₂] + NH₂OH ⇌ [Ti(NH₂O)(OH)₃(H₂O)] + 2 H₂O.", "ωB97M-V": 7.5, "PBE0-D3(BJ)": 9.0, "r²SCAN-D4": 8.3, "LC-ωPBE-D3(BJ)": 9.1, "CCSD(T)": 8.1}, {"member": "iminodiacetate, as C₄H₇NO₄", "note": "[Ti(OH)₄(H₂O)₂] + C₄H₇NO₄ ⇌ [Ti(C₄H₅NO₄)(OH)₂(H₂O)] + 3 H₂O.", "ωB97M-V": 14.8, "PBE0-D3(BJ)": 15.5, "r²SCAN-D4": 13.5, "LC-ωPBE-D3(BJ)": 16.5, "CCSD(T)": 16.7}, {"member": "maleate, as C₄H₄O₄", "note": "[Ti(OH)₄(H₂O)₂] + C₄H₄O₄ ⇌ [TiO(C₄H₂O₄)(H₂O)₃] + 2 H₂O.", "ωB97M-V": 7.1, "PBE0-D3(BJ)": 7.4, "r²SCAN-D4": 5.5, "LC-ωPBE-D3(BJ)": 9.2}, {"member": "malonate, as C₃H₄O₄", "note": "[Ti(OH)₄(H₂O)₂] + C₃H₄O₄ ⇌ [TiO(C₃H₂O₄)(H₂O)₃] + 2 H₂O.", "ωB97M-V": 8.3, "PBE0-D3(BJ)": 8.6, "r²SCAN-D4": 7.0, "LC-ωPBE-D3(BJ)": 10.4}, {"member": "maltolate, as C₆H₆O₃", "note": "[Ti(OH)₄(H₂O)₂] + C₆H₆O₃ ⇌ [Ti(C₆H₅O₃)(OH)₃(H₂O)] + 2 H₂O.", "ωB97M-V": 9.8, "PBE0-D3(BJ)": 10.5, "r²SCAN-D4": 10.5, "LC-ωPBE-D3(BJ)": 10.3, "CCSD(T)": 10.9}, {"member": "nitrilotriacetate, as C₆H₉NO₆", "note": "[Ti(OH)₄(H₂O)₂] + C₆H₉NO₆ ⇌ [Ti(C₆H₆NO₆)(OH)(H₂O)] + 4 H₂O. Its record lists a doubt.", "ωB97M-V": 19.6, "PBE0-D3(BJ)": 21.3, "LC-ωPBE-D3(BJ)": 22.1}, {"member": "nitrite, as HNO₂", "note": "[Ti(OH)₄(H₂O)₂] + HNO₂ ⇌ [Ti(NO₂)(OH)₃(H₂O)] + 2 H₂O.", "ωB97M-V": 6.1, "PBE0-D3(BJ)": 6.5, "LC-ωPBE-D3(BJ)": 7.2, "CCSD(T)": 6.8}, {"member": "oxalate, as C₂H₂O₄", "note": "[Ti(OH)₄(H₂O)₂] + C₂H₂O₄ ⇌ [Ti(C₂O₄)(OH)₂(H₂O)₂] + 2 H₂O.", "ωB97M-V": 13.8, "r²SCAN-D4": 13.8, "LC-ωPBE-D3(BJ)": 14.8, "CCSD(T)": 15.8}, {"member": "phenolate, as C₆H₆O", "note": "[Ti(OH)₄(H₂O)₂] + C₆H₆O ⇌ [Ti(C₆H₅O)(OH)₃(H₂O)] + 2 H₂O.", "ωB97M-V": 1.8, "PBE0-D3(BJ)": 3.3, "r²SCAN-D4": 1.9, "LC-ωPBE-D3(BJ)": 3.0, "CCSD(T)": 2.8}, {"member": "phosphate, as H₃PO₄", "note": "[Ti(OH)₄(H₂O)₂] + H₃PO₄ ⇌ [TiO(HPO₄)(H₂O)₄] + H₂O.", "ωB97M-V": 6.8, "PBE0-D3(BJ)": 7.1, "r²SCAN-D4": 5.6, "LC-ωPBE-D3(BJ)": 8.7}, {"member": "phthalate, as C₈H₆O₄", "note": "[Ti(OH)₄(H₂O)₂] + C₈H₆O₄ ⇌ [Ti(C₈H₅O₄)(OH)₃(H₂O)₂] + H₂O.", "PBE0-D3(BJ)": 6.2, "r²SCAN-D4": 6.0, "LC-ωPBE-D3(BJ)": 6.2}, {"member": "picolinate, as C₆H₅NO₂", "note": "[Ti(OH)₄(H₂O)₂] + C₆H₅NO₂ ⇌ [Ti(C₆H₄NO₂)(OH)₃(H₂O)] + 2 H₂O.", "ωB97M-V": 10.4, "PBE0-D3(BJ)": 10.5, "r²SCAN-D4": 8.9, "LC-ωPBE-D3(BJ)": 11.2, "CCSD(T)": 11.8}, {"member": "salicylate, as C₇H₆O₃", "note": "[Ti(OH)₄(H₂O)₂] + C₇H₆O₃ ⇌ [Ti(C₇H₄O₃)(OH)₂(H₂O)₂] + 2 H₂O.", "ωB97M-V": 7.2, "PBE0-D3(BJ)": 7.6, "r²SCAN-D4": 7.0, "LC-ωPBE-D3(BJ)": 8.2}, {"member": "silicate, as H₄SiO₄", "note": "[Ti(OH)₄(H₂O)₂] + H₄SiO₄ ⇌ [Ti(H₃SiO₄)(OH)₃(H₂O)₂] + H₂O.", "ωB97M-V": 3.7, "PBE0-D3(BJ)": 4.2, "r²SCAN-D4": 4.0, "LC-ωPBE-D3(BJ)": 4.0, "CCSD(T)": 4.0}, {"member": "succinate, as C₄H₆O₄", "note": "[Ti(OH)₄(H₂O)₂] + C₄H₆O₄ ⇌ [Ti(C₄H₅O₄)(OH)₃(H₂O)] + 2 H₂O.", "PBE0-D3(BJ)": 6.1, "r²SCAN-D4": 5.9, "LC-ωPBE-D3(BJ)": 6.5, "CCSD(T)": 6.4}, {"member": "triethanolamine, as C₆H₁₅NO₃", "note": "[Ti(OH)₄(H₂O)₂] + C₆H₁₅NO₃ ⇌ [Ti(C₆H₁₃NO₃)(OH)₂] + 4 H₂O.", "ωB97M-V": 14.2, "PBE0-D3(BJ)": 15.2, "r²SCAN-D4": 14.0, "LC-ωPBE-D3(BJ)": 16.7, "CCSD(T)": 17.2}, {"member": "urea, as CH₄N₂O", "note": "[Ti(OH)₄(H₂O)₂] + CH₄N₂O ⇌ [TiO(CH₄N₂O)(OH)₂(H₂O)₂] + H₂O.", "ωB97M-V": 1.0, "PBE0-D3(BJ)": 0.7, "r²SCAN-D4": 0.2, "LC-ωPBE-D3(BJ)": 1.6}, {"member": "β-alaninate, as C₃H₇NO₂", "note": "[Ti(OH)₄(H₂O)₂] + C₃H₇NO₂ ⇌ [Ti(C₃H₆NO₂)(OH)₃(H₂O)] + 2 H₂O.", "ωB97M-V": 5.3, "PBE0-D3(BJ)": 5.2, "r²SCAN-D4": 3.8, "LC-ωPBE-D3(BJ)": 6.1, "CCSD(T)": 6.7}]}, {"quantity": "the product's shortest bond from the centre to that ligand, in Å", "methods_and_checks": ["B3LYP-D4 in C-PCM water, with no outer waters. Each species' form was chosen by ωB97M-V, allowing for outer waters, and so needn't be its lowest without them, or in another method."], "members": [{"member": "1-hydroxyethane-1,1-diphosphonate, as C₂H₈O₇P₂", "note": "In [TiO(C₂H₆O₇P₂)(H₂O)₃].", "B3LYP-D4": 1.965}, {"member": "8-hydroxyquinolinate, as C₉H₇NO", "note": "In [Ti(C₉H₆NO)(OH)₃(H₂O)].", "B3LYP-D4": 1.97}, {"member": "L-alaninate, as C₃H₇NO₂", "note": "In [Ti(C₃H₆NO₂)(OH)₃(H₂O)].", "B3LYP-D4": 2.022}, {"member": "L-aspartate, as C₄H₇NO₄", "note": "In [Ti(C₄H₆NO₄)(OH)₃(H₂O)].", "B3LYP-D4": 2.019}, {"member": "L-glutamate, as C₅H₉NO₄", "note": "In [Ti(C₅H₇NO₄)(OH)₂(H₂O)].", "B3LYP-D4": 1.98}, {"member": "L-histidinate, as C₆H₉N₃O₂", "note": "In [Ti(C₆H₈N₃O₂)(OH)₃].", "B3LYP-D4": 2.066}, {"member": "L-lactate, as C₃H₆O₃", "note": "In [Ti(C₃H₄O₃)(OH)₂(H₂O)₂].", "B3LYP-D4": 1.832}, {"member": "L-malate, as C₄H₆O₅", "note": "In [Ti(C₄H₃O₅)(OH)(H₂O)₂].", "B3LYP-D4": 1.825}, {"member": "L-prolinate, as C₅H₉NO₂", "note": "In [Ti(C₅H₈NO₂)(OH)₃(H₂O)].", "B3LYP-D4": 2.018}, {"member": "L-serinate, as C₃H₇NO₃", "note": "In [Ti(C₃H₆NO₃)(OH)₃(H₂O)].", "B3LYP-D4": 2.023}, {"member": "L-tartrate, as C₄H₆O₆", "note": "In [Ti(C₄H₄O₆)(OH)₂(H₂O)₂].", "B3LYP-D4": 1.848}, {"member": "acetate, as C₂H₄O₂", "note": "In [Ti(C₂H₃O₂)(OH)₃(H₂O)].", "B3LYP-D4": 2.111}, {"member": "acetohydroxamate, as C₂H₅NO₂", "note": "In [Ti(C₂H₄NO₂)(OH)₃(H₂O)].", "B3LYP-D4": 1.999}, {"member": "acetylacetonate, as C₅H₈O₂", "note": "In [Ti(C₅H₇O₂)(OH)₃(H₂O)].", "B3LYP-D4": 2.041}, {"member": "ammonia, as NH₃", "note": "In [Ti(NH₃)(OH)₄(H₂O)].", "B3LYP-D4": 2.304}, {"member": "benzoate, as C₇H₆O₂", "note": "In [Ti(C₇H₅O₂)(OH)₃(H₂O)₂].", "B3LYP-D4": 2.018}, {"member": "bicinate, as C₆H₁₃NO₄", "note": "In [Ti(C₆H₁₁NO₄)(OH)₂].", "B3LYP-D4": 1.838}, {"member": "catecholate, as C₆H₆O₂", "note": "In [Ti(C₆H₄O₂)(OH)₂(H₂O)₂].", "B3LYP-D4": 1.919}, {"member": "citrate, as C₆H₈O₇", "note": "In [Ti(C₆H₅O₇)(OH)(H₂O)₂].", "B3LYP-D4": 1.82}, {"member": "dipicolinate, as C₇H₅NO₄", "note": "In [TiO(C₇H₃NO₄)(H₂O)₃].", "B3LYP-D4": 2.094}, {"member": "ethylene glycol, as C₂H₆O₂", "note": "In [Ti(C₂H₅O₂)(OH)₃].", "B3LYP-D4": 1.841}, {"member": "ethylenediaminetetraacetate, as C₁₀H₁₆N₂O₈", "note": "In [Ti(C₁₀H₁₂N₂O₈)(H₂O)].", "B3LYP-D4": 1.914}, {"member": "fluoride, as HF", "note": "In [TiF(OH)₃(H₂O)₂].", "B3LYP-D4": 1.873}, {"member": "formate, as CH₂O₂", "note": "In [Ti(CHO₂)(OH)₃(H₂O)₂].", "B3LYP-D4": 2.057}, {"member": "glycinate, as C₂H₅NO₂", "note": "In [Ti(C₂H₄NO₂)(OH)₃(H₂O)].", "B3LYP-D4": 2.026}, {"member": "glycolate, as C₂H₄O₃", "note": "In [Ti(C₂H₃O₃)(OH)₃(H₂O)].", "B3LYP-D4": 2.016}, {"member": "hexafluoroacetylacetonate, as C₅H₂F₆O₂", "note": "In [Ti(C₅HF₆O₂)(OH)₃(H₂O)].", "B3LYP-D4": 2.098}, {"member": "hydroxylamine, as NH₂OH", "note": "In [Ti(NH₂O)(OH)₃(H₂O)].", "B3LYP-D4": 1.905}, {"member": "iminodiacetate, as C₄H₇NO₄", "note": "In [Ti(C₄H₅NO₄)(OH)₂(H₂O)].", "B3LYP-D4": 1.962}, {"member": "maleate, as C₄H₄O₄", "note": "In [TiO(C₄H₂O₄)(H₂O)₃].", "B3LYP-D4": 1.957}, {"member": "malonate, as C₃H₄O₄", "note": "In [TiO(C₃H₂O₄)(H₂O)₃].", "B3LYP-D4": 1.962}, {"member": "maltolate, as C₆H₆O₃", "note": "In [Ti(C₆H₅O₃)(OH)₃(H₂O)].", "B3LYP-D4": 1.988}, {"member": "nitrilotriacetate, as C₆H₉NO₆", "note": "In [Ti(C₆H₆NO₆)(OH)(H₂O)].", "B3LYP-D4": 1.924}, {"member": "nitrite, as HNO₂", "note": "In [Ti(NO₂)(OH)₃(H₂O)].", "B3LYP-D4": 2.232}, {"member": "oxalate, as C₂H₂O₄", "note": "In [Ti(C₂O₄)(OH)₂(H₂O)₂].", "B3LYP-D4": 1.983}, {"member": "phenolate, as C₆H₆O", "note": "In [Ti(C₆H₅O)(OH)₃(H₂O)].", "B3LYP-D4": 1.846}, {"member": "phosphate, as H₃PO₄", "note": "In [TiO(HPO₄)(H₂O)₄].", "B3LYP-D4": 1.913}, {"member": "phthalate, as C₈H₆O₄", "note": "In [Ti(C₈H₅O₄)(OH)₃(H₂O)₂].", "B3LYP-D4": 2.061}, {"member": "picolinate, as C₆H₅NO₂", "note": "In [Ti(C₆H₄NO₂)(OH)₃(H₂O)].", "B3LYP-D4": 2.047}, {"member": "salicylate, as C₇H₆O₃", "note": "In [Ti(C₇H₄O₃)(OH)₂(H₂O)₂].", "B3LYP-D4": 1.91}, {"member": "silicate, as H₄SiO₄", "note": "In [Ti(H₃SiO₄)(OH)₃(H₂O)₂].", "B3LYP-D4": 1.885}, {"member": "succinate, as C₄H₆O₄", "note": "In [Ti(C₄H₅O₄)(OH)₃(H₂O)].", "B3LYP-D4": 2.116}, {"member": "triethanolamine, as C₆H₁₅NO₃", "note": "In [Ti(C₆H₁₃NO₃)(OH)₂].", "B3LYP-D4": 1.881}, {"member": "urea, as CH₄N₂O", "note": "In [TiO(CH₄N₂O)(OH)₂(H₂O)₂].", "B3LYP-D4": 2.121}, {"member": "β-alaninate, as C₃H₇NO₂", "note": "In [Ti(C₃H₆NO₂)(OH)₃(H₂O)].", "B3LYP-D4": 2.002}]}]}